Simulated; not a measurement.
{"formula": "Cs2Ag2USe4", "space_group": "C2/m", "property": "band gap", "method": {"name": "HSE06, without phonons or spin–orbit coupling", "program": "dft", "known_error": "We have no test on such magnets, and in our tests on four magnetic dioxides of actinides HSE06 missed the measured gap by 0.3 eV on average."}, "notes": ["Whether the gap is direct is judged in the zone of the magnetic cell, which is twice as large as the crystal's primitive cell and folds its bands.", "HSE06 with spin–orbit coupling isn't set up here for magnets.", "Spin–orbit coupling, which is left out, splits a partly filled f shell, and may change this gap markedly.", "The remaining notes are on the crystal's structure and ground state.", "A partly filled 5f shell has several states in r²SCAN, and a calculation can end in one that is up to 0.1 eV per atom above the lowest, with another gap and another ranking of the magnetic orders.", "The ground state's moments on uranium are the spins alone, without the orbital moments that spin–orbit coupling brings. The real moments on uranium, and their order, may be quite different, or they may vanish.", "r²SCAN puts the filled 5f levels of uranium too high and the empty ones too low, so the real gap may be much wider than r²SCAN's.", "r²SCAN+rVV10 can choose the wrong magnetic order, or give one to a crystal that really has none."], "structure": {"cell": {"a": 15.557, "b": 4.296, "c": 8.415, "beta": 108.69}, "sites": [["Cs", "4i", 0.1355, 0, 0.5682], ["Ag", "4i", 0.3185, 0, 0.0188], ["U", "2a", 0, 0, 0], ["Se", "4i", 0.1889, 0, 0.1788], ["Se", "4i", 0.4873, 0, 0.2239]], "relaxed_in": "r²SCAN+rVV10", "starting_structure": "a calculated one from the Alexandria database"}, "values": {"band_gap_eV": 1.98, "gap_type": "indirect", "least_direct_gap_eV": 2.1, "band_gap_with_spin_orbit_eV": null}, "ground_state": {"method": "r²SCAN+rVV10", "program": "dft", "energy_above_hull_meV_per_atom": 0, "band_gap_eV": 0.68, "magnetic_order": "antiferromagnetic"}, "run_times": {"this_property": ["HSE06 single point with band energies, with its SCF unconverged (18 atoms, 24 k-points, bands at 5 k-points, spin-polarised): 3.2 min on 32 vCPUs (Intel Xeon).", "HSE06 single point with band energies, 2 runs (18 atoms, 24 k-points, bands at 5 k-points, spin-polarised): 15 to 78 min each on 32 vCPUs (Intel Xeon).", "PBEsol+U single point, 2 runs (18 atoms, 5 k-points, spin-polarised): 20 s to 6.4 min each on 4 vCPUs (Intel Xeon).", "PBEsol+U search for the lowest filling of the orbitals (18 atoms, 5 k-points, spin-polarised, light settings): 9.4 min on 4 vCPUs (Intel Xeon).", "Together these used 52 vCPU-hours."]}}